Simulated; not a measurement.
{"formula": "La2Ga5Al", "space_group": "Amm2", "property": "plasma frequency and Fermi velocity", "method": {"name": "r²SCAN", "program": "The DFT code and BoltzTraP2 26.3.1", "known_error": "In our tests on 28 metals, its plasma frequencies missed the measured ones by 13% in the median and were mostly too high, most of all in the magnets Fe and FeSn, at 1.7 and 2.6 times the measured."}, "notes": ["BoltzTraP2 interpolated the bands from 1386 irreducible k-points. The sums over the Fermi surface are at 300 K, without spin–orbit coupling. The plasma frequency is Drude's, unscreened. All electrons are taken to have one mean free path λ, which isn't calculated. Correlations that make electrons heavier are left out."], "values": {"plasma_frequency_eV": 3.64, "rms_fermi_velocity_1e5_m_per_s": 5.96, "resistivity_times_mean_free_path_1e-16_ohm_m2": 23.8, "lowest_plasma_frequency_eV": 2.78, "highest_plasma_frequency_eV": 4.88, "resistivity_times_mean_free_path_along_best_axis_1e-16_ohm_m2": 13.9, "resistivity_times_mean_free_path_along_worst_axis_1e-16_ohm_m2": 37.8}, "structure": {"cell": {"a": 4.493, "b": 6.69, "c": 11.566}, "sites": [["La", "2a", 0, 0, 0], ["La", "2b", 0.5, 0, 0.3328], ["Ga", "2a", 0, 0, 0.5312], ["Ga", "4d", 0, 0.2062, 0.737], ["Ga", "4e", 0.5, 0.208, 0.595], ["Al", "2b", 0.5, 0, 0.7967]], "relaxed_in": "r²SCAN", "starting_structure": "a calculated one from the Open Quantum Materials Database"}, "ground_state": {"method": "r²SCAN", "program": "dft", "energy_above_hull_meV_per_atom": 45, "magnetic_order": "none"}, "notes_on_the_results": {"notes": ["The plasma frequency is 4.88 eV along a, 2.87 along c and 2.78 along b, with a root mean square of 3.64. On their own k-mesh, these sums have 0.31 states per eV and atom at the Fermi level.", "The resistivity times λ is 13.9 × 10⁻¹⁶ Ω m² along a, 36.4 along c and 37.8 along b, with a harmonic mean of 23.8."]}, "run_times": {"this_property": ["r²SCAN single point with band energies (8 atoms, 288 k-points, bands at 80 k-points): 26 s on 4 vCPUs (AMD EPYC).", "r²SCAN single point with band energies, 6 runs (8 atoms, 288 k-points): from 12 s (bands at 207 k-points) to 42 s (bands at 1,386 k-points) on 16 vCPUs (AMD EPYC), summing to 2.0 min.", "BoltzTraP2, band interpolation and Boltzmann transport, 4 runs (8 atoms, 4 bands): from 5 s (80 irreducible k-points) to 15 s (1,386 irreducible k-points) on 4 vCPUs (AMD EPYC), summing to 34 s.", "Together these used 36 vCPU-minutes."]}}